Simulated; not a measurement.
{"formula": "EuTiO3", "space_group": "Pm-3m", "property": "the elastic constants, and the bulk, shear and Young's moduli", "method": {"name": "small strains, starting from the crystal as relaxed in RPBE", "program": "our DFT code", "run_in": "RPBE", "as_run": ["Our DFT code strained the relaxed crystal, in RPBE."], "in_general": "The cell is strained slightly along each independent direction, its atoms are relaxed, and the elastic constants are read from the stresses, in the ground state's own method and magnetic order. The moduli are Hill's means for a dense polycrystal at 0 K. They say how a perfect crystal gives at first, and nothing of when it yields or breaks. Our DFT code, VASP or ABINIT gives the forces and stresses, and our own scripts fit the constants to them. Outside our DFT code they also relax the atoms, and they correct VASP's stress for its cutoff.", "caveats": ["The ground state's runs didn't search the filling of the open d or f shell, so a state of lower energy, perhaps with a gap, may have been missed."]}, "notes": ["Our DFT code strained the relaxed crystal, in RPBE."], "values": {"bulk_modulus_in_GPa": 162, "shear_modulus_in_GPa": 94, "Young's_modulus_in_GPa": 236}, "structure": {"cell": {"a": 3.963}, "sites": [["Eu", "1a", 0, 0, 0], ["Ti", "1b", 0.5, 0.5, 0.5], ["O", "3c", 0, 0.5, 0.5]], "relaxed_in": "RPBE", "starting_structure": "a measured one from the Crystallography Open Database"}, "notes_on_the_results": {"notes": ["Elastic constants in GPa (atoms relaxed under strains of about 2%): C₁₁ = 295, C₁₂ = 95.4, C₄₄ = 90.3.", "A polycrystal, by Hill's mean: bulk modulus 162 GPa, shear modulus 94.0 GPa, Young's modulus 236 GPa, Poisson's ratio 0.26."]}, "run_times": {"this_calculation": ["Our DFT code, RPBE relaxation in a fixed cell for the elastic constants, 3 runs (10 atoms, 12×12×12 k-mesh, spin-polarised, 1 step): 7 to 57 s each on 16 vCPUs, summing to 91 s."]}}